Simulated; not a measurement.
{"formula": "Th2OsPt3Si4", "space_group": "P-4m2", "property": "relaxed structure and formation energy", "method": {"name": "r²SCAN", "program": "our DFT code", "known_error": "On alloys and other crystals with few anions or none in our tests, it missed measured formation enthalpies by 0.05 eV per atom and volumes by 1.5% on average. Its competing phases and elements may have used any of our builds. Put on one zero, their energies agreed within 0.13 meV per atom in nine of ten, but about one magnetic run in fifty ended in another state."}, "notes": ["A learned potential took the relaxation's first steps, and DFT finished it. No distortion of lower symmetry was looked for, except any that an order of spins or orbitals brings, so the crystal may be unstable against one.", "The values with spin–orbit coupling rest on a further run, with no atom moved. All the others leave it out. In our tests on ThN and ThTe, the coupling raised the formation energy by 0.01 eV per atom in our DFT code, but by 0.06 and 0.03 in VASP.", "The hull is built from a list of measured and predicted phases of these elements, in the same method. Most of those were relaxed by a learned potential and then loosely by DFT, which in a few left the potential's cell as it was.", "In our tests the cohesive energies of 22 transition metals missed by 0.4 eV per atom on average, and a compound carries its elements' errors in proportion.", "In our tests the cohesive energies of Th to Cm missed by up to 1 eV per atom.", "The states at the Fermi level are averaged over about 0.1 eV.", "A label such as Pt1 counts that element's sites, in the structure's order.", "The formation energy is relative to fcc Th, hcp Os, fcc Pt and diamond Si.", "Our list of phases has no other structure of this formula, so none was compared.", "Thorium has no stable isotope, so this crystal is radioactive."], "values": {"formation_energy_eV_per_atom": -1.118, "energy_above_hull_meV_per_atom": 0, "cohesive_energy_eV_per_atom": 6.69, "band_gap_eV": 0.0, "states_at_fermi_level_per_eV_per_atom": 0.3, "unenhanced_sommerfeld_coefficient_mJ_per_K2_per_mol_of_atoms": 0.7, "density_g_per_cm3": 12.73, "volume_Å3_per_atom": 17.64, "magnetic_order": "none", "formation_energy_with_spin_orbit_eV_per_atom": -1.112, "band_gap_with_spin_orbit_eV": 0.0, "states_at_fermi_level_with_spin_orbit_per_eV_per_atom": 0.32, "dimensions_of_bonding": 3, "is_polar": false, "nearest_neighbours_Å": {"Pt–Si": 2.43, "Os–Si": 2.47, "Th–Si": 3.19}, "neighbours": {"Th": "8 Si (4 at 3.19 and 4 at 3.28 Å), 6 Pt (4 at 3.24 and 2 at 3.25 Å) and 2 Os at 3.25 Å [1 more Si at 3.80 Å]", "Os": "4 Si at 2.47 Å, 4 Pt at 2.97 Å and 4 Th at 3.25 Å", "Pt1": "4 Si at 2.47 Å, 4 Os at 2.97 Å and 4 Th at 3.25 Å", "Pt2": "5 Si (4 at 2.43 and 1 at 2.47 Å) and 4 Th at 3.24 Å", "Si1 and Si2": "4 Pt at 2.43 Å, 4 Si at 2.97 Å and 4 Th at 3.28 Å", "Si3": "3 Pt at 2.47 Å, 2 Os at 2.47 Å and 4 Th at 3.19 Å [1 more Th at 3.80 Å]"}, "shortest_distances_of_other_pairs_Å": {"Pt–Pt": 3.84}, "lowest_mixture_of_other_formulas": [{"formula": "ThPt2Si2", "space_group": "P4/nmm", "share_of_atoms": 0.5, "formation_energy_eV_per_atom": -1.191, "structure_is_from": "the Materials Project"}, {"formula": "ThOsPtSi2", "space_group": "P4/nmm", "share_of_atoms": 0.5, "formation_energy_eV_per_atom": -1.032, "structure_is_from": "our own calculations"}], "energy_above_that_mixture_meV_per_atom": -6}, "structure": {"cell": {"a": 4.2, "c": 9.999}, "sites": [["Th", "2g", 0, 0.5, 0.2486], ["Os", "1a", 0, 0, 0], ["Pt", "1b", 0.5, 0.5, 0], ["Pt", "2g", 0, 0.5, 0.6219], ["Si", "1c", 0.5, 0.5, 0.5], ["Si", "1d", 0, 0, 0.5], ["Si", "2g", 0, 0.5, 0.869]], "relaxed_in": "r²SCAN", "before_relaxation": {"source": "a calculated one from the Alexandria database", "space_group": "P-4m2", "cell": {"a": 4.214, "c": 10.028}, "sites": [["Th", "2g", 0, 0.5, 0.2483], ["Os", "1a", 0, 0, 0], ["Pt", "1b", 0.5, 0.5, 0], ["Pt", "2g", 0, 0.5, 0.6223], ["Si", "1c", 0.5, 0.5, 0.5], ["Si", "1d", 0, 0, 0.5], ["Si", "2g", 0, 0.5, 0.8679]]}}, "notes_on_the_results": {"notes": ["The relaxed crystal is itself among the listed phases, one from Alexandria.", "No lower state came from starting with parallel or opposed spins."]}, "run_times": {"relaxation_and_ground_state": ["The learned potential PET-MAD, first guess at the structure, which DFT may not use (10 atoms): 10 s on 4 vCPUs (Intel Xeon).", "Our DFT code, r²SCAN single point, 10 runs: from 11 s (10 atoms, 216 k-points, light settings) to 48 s (20 atoms, 98 k-points, spin-polarised, light settings) on 4 vCPUs (Intel Xeon), summing to 5.3 min.", "Our DFT code, r²SCAN single point, 2 runs (20 atoms, 108 k-points, spin-polarised, light settings): 23 to 60 s each on 16 vCPUs (Intel Xeon).", "Our DFT code, r²SCAN relaxation (10 atoms, 256 k-points, 6 steps): 23 s on 16 vCPUs (Intel Xeon).", "Our DFT code, r²SCAN single point with band energies (10 atoms, 256 k-points, bands at 126 k-points): 19 s on 16 vCPUs (Intel Xeon).", "Our DFT code, r²SCAN single point with density of states (10 atoms, 147 k-points, 1,176-point k-mesh for the density of states): 21 s on 4 vCPUs (Intel Xeon).", "Our DFT code, r²SCAN+SOC single point with density of states (10 atoms, 147 k-points, 1,176-point k-mesh for the density of states): 49 s on 16 vCPUs (Intel Xeon).", "Together these used 70 vCPU-minutes."]}}